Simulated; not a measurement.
{"formula": "ReGa5", "space_group": "Cmce", "property": "plasma frequency and Fermi velocity", "method": {"name": "r²SCAN", "program": "The DFT code and BoltzTraP2 26.3.1", "known_error": "In our tests on 28 metals, its plasma frequencies missed the measured ones by 13% in the median and were mostly too high, most of all in the magnets Fe and FeSn, at 1.7 and 2.6 times the measured."}, "notes": ["BoltzTraP2 interpolated the bands from 1547 irreducible k-points. The sums over the Fermi surface are at 300 K, without spin–orbit coupling. The plasma frequency is Drude's, unscreened. All electrons are taken to have one mean free path λ, which isn't calculated. Correlations that make electrons heavier are left out."], "values": {"plasma_frequency_eV": 2.34, "rms_fermi_velocity_1e5_m_per_s": 4.17, "resistivity_times_mean_free_path_1e-16_ohm_m2": 42.3, "lowest_plasma_frequency_eV": 1.45, "highest_plasma_frequency_eV": 2.94, "resistivity_times_mean_free_path_along_best_axis_1e-16_ohm_m2": 30.4, "resistivity_times_mean_free_path_along_worst_axis_1e-16_ohm_m2": 72.1}, "structure": {"cell": {"a": 9.192, "b": 10.049, "c": 9.32}, "sites": [["Re", "8f", 0, 0.1582, 0.0124], ["Ga", "8c", 0.25, 0.25, 0], ["Ga", "8f", 0, 0.0901, 0.5832], ["Ga", "8f", 0, 0.2145, 0.2792], ["Ga", "16g", 0.1513, 0.013, 0.8346]], "relaxed_in": "r²SCAN", "starting_structure": "a calculated one from the Materials Cloud three-dimensional crystals database, as copied in the data set Massive Atomic Diversity"}, "ground_state": {"method": "r²SCAN", "program": "dft", "energy_above_hull_meV_per_atom": 1, "magnetic_order": "none"}, "notes_on_the_results": {"notes": ["The plasma frequency is 2.94 eV along a, 2.39 along c and 1.45 along b, with a root mean square of 2.34. On their own k-mesh, these sums have 0.22 states per eV and atom at the Fermi level.", "The resistivity times λ is 30.4 × 10⁻¹⁶ Ω m² along a, 41.4 along c and 72.1 along b, with a harmonic mean of 42.3."]}, "run_times": {"this_property": ["r²SCAN single point with band energies, 10 runs (24 atoms, 108 k-points): from 21 s (bands at 42 k-points) to 1.9 min (bands at 773 k-points) on 16 vCPUs (AMD EPYC), summing to 13 min.", "BoltzTraP2, band interpolation and Boltzmann transport, 5 runs (24 atoms): from 2 s (5 bands, 93 irreducible k-points) to 15 s (5 bands, 1,547 irreducible k-points) on 4 vCPUs (AMD EPYC), summing to 28 s.", "Together these used 3.6 vCPU-hours."]}}